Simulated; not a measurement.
{"series": "XPS shifts: pairs of H in oxygen vacancies in amorphous In–Ga oxide (In:Ga = 3:1)", "what_changes": "the site", "about": "These values are gathered from the members' own records, and the series may have further members that aren't given here. A pair of members is compared in the methods that have both. The methods disagree on it if two put it in opposite orders, each by more than any stated margin, and it's otherwise too close to tell if one is within that margin. Signs are counted likewise. A percentage is null where the mean size is within the margin. Agreement between methods doesn't show that they're right.", "quantities": [{"quantity": "the change from the perfect film in the mean initial-state shift of the O within 4 Å of the defect at charge 0, in eV", "methods_and_checks": ["Plane-wave PAW DFT in VASP 6.6.1, with the potentials In_d, Ga_d_GW, Zn, O and H, at 450 eV, in a periodic amorphous cell of about 72 metal atoms, made self-consistent at the one k-point (¼, ¼, ¼). Each run begins with a rough one in PBEsol, which in a charged cell gives a BRMIX warning, as it starts from neutral atoms. Every run is a single point at a structure that r²SCAN relaxed in our DFT code, in a cell that a learned potential had quenched. A defect's structure is a minimum from a search about one site. It needn't be the lowest there, nor its charge the stable one. The cell has one defect for about 100 O, and a uniform background cancels any charge. Its O are matched to the perfect film's by the least movement, which also names any vacant site, and a distance from the defect is from the nearest of that site and its H. r²SCAN and LAK are meta-GGAs, and HSE06 is a screened hybrid. A shift is a core electron's binding energy, as XPS sees it, less its element's mean in the perfect cell. An initial-state shift has no hole, and is that of the depth of r²SCAN's 1s level, for the metals too. A shift with the hole comes from the cost in total energy of taking an electron from one atom's O 1s, In 3d, Ga 2p or Zn 2p shell and out of the cell, while the valence electrons relax, without spin, and the atoms and the other core electrons are held. That cost less the 1s level's depth is set against its mean over eight O, or two atoms of that metal, drawn at random from the perfect cell, and the difference is added to the initial-state shift. A defect's cell is aligned with the perfect one on the levels of the half of the atoms that lie furthest from the defect. The atoms described are any hydroxyl's O, the nearest metal to any H on metal and, where electrons are trapped, the nearby metal or pair of metals whose spheres gain most s electrons in r²SCAN. Beside an H, those must also match the metals that hold the electrons in our DFT code. If that leaves no O or no metal, the most changed one is added, which is that within 4 Å whose 1s level the defect moves most, up or down. In, Ga and Zn count as bonded to O within 2.65, 2.35 and 2.5 Å, and to H within 2.45, 2.2 and 2.25, and H to O within 1.3. An initial-state shift can have the wrong sign beside a defect: in our first 450 or so defects, r²SCAN's hole added 0.4 to 1.0 eV at a hydroxyl, and took 0.3 to 1.0 eV from a metal with trapped electrons, 0.2 ± 0.1 from a hydride's metal and 0.1 ± 0.2 from an O beside a vacancy. Beside a charged defect that was alone, with no free carriers, the shifts would be roughly 0.2 eV higher for each positive charge and lower for each negative one, which can be 100% of them, and that isn't added. The few drawn atoms leave the zero of the shifts with a hole unsure by about 0.04 eV, or 8% of a shift of 0.5 eV. In five defects' cells, a cutoff of 600 eV or four k-points moved r²SCAN's shifts by at most 0.01 eV, or 2% of their mean size. Between gases, such shifts were within about 5% of those of PySCF with all electrons, though each metal had only two or three gases. No larger cell was tried, and no second code has repeated a film. Against hydroxyls' measured O 1s shifts in eight crystalline hydroxides and oxyhydroxides, r²SCAN's were 14% (0.16 eV) off on average, mostly too small, which passes our bar of 25%. LAK's and HSE06's were 12% off. In amorphous InGaZnO₄, ZnGa₂O₄ and ZnAl₂O₄, seven separations of O 1s from a metal's line, less the same in that metal's own oxide, were 92% (0.23 eV) off in r²SCAN, which misses that bar, though the sources themselves scatter by 0.1 to 0.3 eV. The shifts of metal–metal bonds in GaSe and InSe had the right sign and were 33% too small, but are too few for a test. No shift at a vacancy or a hydride was checked."], "members": [{"member": "cell 1, site 102", "r²SCAN": 0.04}, {"member": "cell 2, site 76", "r²SCAN": 0.0}, {"member": "cell 3, site 142", "r²SCAN": 0.03}, {"member": "cell 4, site 170", "r²SCAN": 0.07}, {"member": "cell 5, site 89", "r²SCAN": -0.02}, {"member": "cell 6, site 172", "r²SCAN": 0.06}, {"member": "cell 7, site 149", "r²SCAN": 0.01}, {"member": "cell 8, site 91", "r²SCAN": 0.01}]}, {"quantity": "the change from the perfect film in the number of the cell's O with an initial-state shift of over +0.8 eV at charge 0", "methods_and_checks": ["Plane-wave PAW DFT in VASP 6.6.1, with the potentials In_d, Ga_d_GW, Zn, O and H, at 450 eV, in a periodic amorphous cell of about 72 metal atoms, made self-consistent at the one k-point (¼, ¼, ¼). Each run begins with a rough one in PBEsol, which in a charged cell gives a BRMIX warning, as it starts from neutral atoms. Every run is a single point at a structure that r²SCAN relaxed in our DFT code, in a cell that a learned potential had quenched. A defect's structure is a minimum from a search about one site. It needn't be the lowest there, nor its charge the stable one. The cell has one defect for about 100 O, and a uniform background cancels any charge. Its O are matched to the perfect film's by the least movement, which also names any vacant site, and a distance from the defect is from the nearest of that site and its H. r²SCAN and LAK are meta-GGAs, and HSE06 is a screened hybrid. A shift is a core electron's binding energy, as XPS sees it, less its element's mean in the perfect cell. An initial-state shift has no hole, and is that of the depth of r²SCAN's 1s level, for the metals too. A shift with the hole comes from the cost in total energy of taking an electron from one atom's O 1s, In 3d, Ga 2p or Zn 2p shell and out of the cell, while the valence electrons relax, without spin, and the atoms and the other core electrons are held. That cost less the 1s level's depth is set against its mean over eight O, or two atoms of that metal, drawn at random from the perfect cell, and the difference is added to the initial-state shift. A defect's cell is aligned with the perfect one on the levels of the half of the atoms that lie furthest from the defect. The atoms described are any hydroxyl's O, the nearest metal to any H on metal and, where electrons are trapped, the nearby metal or pair of metals whose spheres gain most s electrons in r²SCAN. Beside an H, those must also match the metals that hold the electrons in our DFT code. If that leaves no O or no metal, the most changed one is added, which is that within 4 Å whose 1s level the defect moves most, up or down. In, Ga and Zn count as bonded to O within 2.65, 2.35 and 2.5 Å, and to H within 2.45, 2.2 and 2.25, and H to O within 1.3. An initial-state shift can have the wrong sign beside a defect: in our first 450 or so defects, r²SCAN's hole added 0.4 to 1.0 eV at a hydroxyl, and took 0.3 to 1.0 eV from a metal with trapped electrons, 0.2 ± 0.1 from a hydride's metal and 0.1 ± 0.2 from an O beside a vacancy. Beside a charged defect that was alone, with no free carriers, the shifts would be roughly 0.2 eV higher for each positive charge and lower for each negative one, which can be 100% of them, and that isn't added. The few drawn atoms leave the zero of the shifts with a hole unsure by about 0.04 eV, or 8% of a shift of 0.5 eV. In five defects' cells, a cutoff of 600 eV or four k-points moved r²SCAN's shifts by at most 0.01 eV, or 2% of their mean size. Between gases, such shifts were within about 5% of those of PySCF with all electrons, though each metal had only two or three gases. No larger cell was tried, and no second code has repeated a film. Against hydroxyls' measured O 1s shifts in eight crystalline hydroxides and oxyhydroxides, r²SCAN's were 14% (0.16 eV) off on average, mostly too small, which passes our bar of 25%. LAK's and HSE06's were 12% off. In amorphous InGaZnO₄, ZnGa₂O₄ and ZnAl₂O₄, seven separations of O 1s from a metal's line, less the same in that metal's own oxide, were 92% (0.23 eV) off in r²SCAN, which misses that bar, though the sources themselves scatter by 0.1 to 0.3 eV. The shifts of metal–metal bonds in GaSe and InSe had the right sign and were 33% too small, but are too few for a test. No shift at a vacancy or a hydride was checked."], "members": [{"member": "cell 1, site 102", "r²SCAN": 0.0}, {"member": "cell 2, site 76", "r²SCAN": 0.0}, {"member": "cell 3, site 142", "r²SCAN": 0.0}, {"member": "cell 4, site 170", "r²SCAN": 0.0}, {"member": "cell 5, site 89", "r²SCAN": 0.0}, {"member": "cell 6, site 172", "r²SCAN": -1.0}, {"member": "cell 7, site 149", "r²SCAN": 0.0}, {"member": "cell 8, site 91", "r²SCAN": 0.0}]}, {"quantity": "the change from the perfect film in the mean initial-state shift of the O other than a hydroxyl's within 4 Å of the defect at charge +2, in eV", "methods_and_checks": ["Plane-wave PAW DFT in VASP 6.6.1, with the potentials In_d, Ga_d_GW, Zn, O and H, at 450 eV, in a periodic amorphous cell of about 72 metal atoms, made self-consistent at the one k-point (¼, ¼, ¼). Each run begins with a rough one in PBEsol, which in a charged cell gives a BRMIX warning, as it starts from neutral atoms. Every run is a single point at a structure that r²SCAN relaxed in our DFT code, in a cell that a learned potential had quenched. A defect's structure is a minimum from a search about one site. It needn't be the lowest there, nor its charge the stable one. The cell has one defect for about 100 O, and a uniform background cancels any charge. Its O are matched to the perfect film's by the least movement, which also names any vacant site, and a distance from the defect is from the nearest of that site and its H. r²SCAN and LAK are meta-GGAs, and HSE06 is a screened hybrid. A shift is a core electron's binding energy, as XPS sees it, less its element's mean in the perfect cell. An initial-state shift has no hole, and is that of the depth of r²SCAN's 1s level, for the metals too. A shift with the hole comes from the cost in total energy of taking an electron from one atom's O 1s, In 3d, Ga 2p or Zn 2p shell and out of the cell, while the valence electrons relax, without spin, and the atoms and the other core electrons are held. That cost less the 1s level's depth is set against its mean over eight O, or two atoms of that metal, drawn at random from the perfect cell, and the difference is added to the initial-state shift. A defect's cell is aligned with the perfect one on the levels of the half of the atoms that lie furthest from the defect. The atoms described are any hydroxyl's O, the nearest metal to any H on metal and, where electrons are trapped, the nearby metal or pair of metals whose spheres gain most s electrons in r²SCAN. Beside an H, those must also match the metals that hold the electrons in our DFT code. If that leaves no O or no metal, the most changed one is added, which is that within 4 Å whose 1s level the defect moves most, up or down. In, Ga and Zn count as bonded to O within 2.65, 2.35 and 2.5 Å, and to H within 2.45, 2.2 and 2.25, and H to O within 1.3. An initial-state shift can have the wrong sign beside a defect: in our first 450 or so defects, r²SCAN's hole added 0.4 to 1.0 eV at a hydroxyl, and took 0.3 to 1.0 eV from a metal with trapped electrons, 0.2 ± 0.1 from a hydride's metal and 0.1 ± 0.2 from an O beside a vacancy. Beside a charged defect that was alone, with no free carriers, the shifts would be roughly 0.2 eV higher for each positive charge and lower for each negative one, which can be 100% of them, and that isn't added. The few drawn atoms leave the zero of the shifts with a hole unsure by about 0.04 eV, or 8% of a shift of 0.5 eV. In five defects' cells, a cutoff of 600 eV or four k-points moved r²SCAN's shifts by at most 0.01 eV, or 2% of their mean size. Between gases, such shifts were within about 5% of those of PySCF with all electrons, though each metal had only two or three gases. No larger cell was tried, and no second code has repeated a film. Against hydroxyls' measured O 1s shifts in eight crystalline hydroxides and oxyhydroxides, r²SCAN's were 14% (0.16 eV) off on average, mostly too small, which passes our bar of 25%. LAK's and HSE06's were 12% off. In amorphous InGaZnO₄, ZnGa₂O₄ and ZnAl₂O₄, seven separations of O 1s from a metal's line, less the same in that metal's own oxide, were 92% (0.23 eV) off in r²SCAN, which misses that bar, though the sources themselves scatter by 0.1 to 0.3 eV. The shifts of metal–metal bonds in GaSe and InSe had the right sign and were 33% too small, but are too few for a test. No shift at a vacancy or a hydride was checked."], "members": [{"member": "cell 1, site 102", "r²SCAN": 0.19}, {"member": "cell 2, site 76", "r²SCAN": 0.08}, {"member": "cell 3, site 142", "note": "Its form leaves a lasting rearrangement of the film.", "r²SCAN": 0.14}, {"member": "cell 4, site 170", "r²SCAN": 0.23}, {"member": "cell 5, site 89", "r²SCAN": 0.27}, {"member": "cell 6, site 172", "r²SCAN": 0.25}, {"member": "cell 7, site 149", "r²SCAN": 0.08}, {"member": "cell 8, site 91", "r²SCAN": 0.21}]}, {"quantity": "the change from the perfect film in the number of the cell's O other than a hydroxyl's with an initial-state shift of over +0.8 eV at charge +2", "methods_and_checks": ["Plane-wave PAW DFT in VASP 6.6.1, with the potentials In_d, Ga_d_GW, Zn, O and H, at 450 eV, in a periodic amorphous cell of about 72 metal atoms, made self-consistent at the one k-point (¼, ¼, ¼). Each run begins with a rough one in PBEsol, which in a charged cell gives a BRMIX warning, as it starts from neutral atoms. Every run is a single point at a structure that r²SCAN relaxed in our DFT code, in a cell that a learned potential had quenched. A defect's structure is a minimum from a search about one site. It needn't be the lowest there, nor its charge the stable one. The cell has one defect for about 100 O, and a uniform background cancels any charge. Its O are matched to the perfect film's by the least movement, which also names any vacant site, and a distance from the defect is from the nearest of that site and its H. r²SCAN and LAK are meta-GGAs, and HSE06 is a screened hybrid. A shift is a core electron's binding energy, as XPS sees it, less its element's mean in the perfect cell. An initial-state shift has no hole, and is that of the depth of r²SCAN's 1s level, for the metals too. A shift with the hole comes from the cost in total energy of taking an electron from one atom's O 1s, In 3d, Ga 2p or Zn 2p shell and out of the cell, while the valence electrons relax, without spin, and the atoms and the other core electrons are held. That cost less the 1s level's depth is set against its mean over eight O, or two atoms of that metal, drawn at random from the perfect cell, and the difference is added to the initial-state shift. A defect's cell is aligned with the perfect one on the levels of the half of the atoms that lie furthest from the defect. The atoms described are any hydroxyl's O, the nearest metal to any H on metal and, where electrons are trapped, the nearby metal or pair of metals whose spheres gain most s electrons in r²SCAN. Beside an H, those must also match the metals that hold the electrons in our DFT code. If that leaves no O or no metal, the most changed one is added, which is that within 4 Å whose 1s level the defect moves most, up or down. In, Ga and Zn count as bonded to O within 2.65, 2.35 and 2.5 Å, and to H within 2.45, 2.2 and 2.25, and H to O within 1.3. An initial-state shift can have the wrong sign beside a defect: in our first 450 or so defects, r²SCAN's hole added 0.4 to 1.0 eV at a hydroxyl, and took 0.3 to 1.0 eV from a metal with trapped electrons, 0.2 ± 0.1 from a hydride's metal and 0.1 ± 0.2 from an O beside a vacancy. Beside a charged defect that was alone, with no free carriers, the shifts would be roughly 0.2 eV higher for each positive charge and lower for each negative one, which can be 100% of them, and that isn't added. The few drawn atoms leave the zero of the shifts with a hole unsure by about 0.04 eV, or 8% of a shift of 0.5 eV. In five defects' cells, a cutoff of 600 eV or four k-points moved r²SCAN's shifts by at most 0.01 eV, or 2% of their mean size. Between gases, such shifts were within about 5% of those of PySCF with all electrons, though each metal had only two or three gases. No larger cell was tried, and no second code has repeated a film. Against hydroxyls' measured O 1s shifts in eight crystalline hydroxides and oxyhydroxides, r²SCAN's were 14% (0.16 eV) off on average, mostly too small, which passes our bar of 25%. LAK's and HSE06's were 12% off. In amorphous InGaZnO₄, ZnGa₂O₄ and ZnAl₂O₄, seven separations of O 1s from a metal's line, less the same in that metal's own oxide, were 92% (0.23 eV) off in r²SCAN, which misses that bar, though the sources themselves scatter by 0.1 to 0.3 eV. The shifts of metal–metal bonds in GaSe and InSe had the right sign and were 33% too small, but are too few for a test. No shift at a vacancy or a hydride was checked."], "members": [{"member": "cell 1, site 102", "r²SCAN": 2.0}, {"member": "cell 2, site 76", "r²SCAN": 0.0}, {"member": "cell 3, site 142", "note": "Its form leaves a lasting rearrangement of the film.", "r²SCAN": 2.0}, {"member": "cell 4, site 170", "r²SCAN": 0.0}, {"member": "cell 5, site 89", "r²SCAN": 1.0}, {"member": "cell 6, site 172", "r²SCAN": 0.0}, {"member": "cell 7, site 149", "r²SCAN": -1.0}, {"member": "cell 8, site 91", "r²SCAN": 0.0}]}, {"quantity": "the Ga 2p shift of the nearest metal to an H on metal at charge 0, with the hole, in eV", "methods_and_checks": ["Plane-wave PAW DFT in VASP 6.6.1, with the potentials In_d, Ga_d_GW, Zn, O and H, at 450 eV, in a periodic amorphous cell of about 72 metal atoms, made self-consistent at the one k-point (¼, ¼, ¼). Each run begins with a rough one in PBEsol, which in a charged cell gives a BRMIX warning, as it starts from neutral atoms. Every run is a single point at a structure that r²SCAN relaxed in our DFT code, in a cell that a learned potential had quenched. A defect's structure is a minimum from a search about one site. It needn't be the lowest there, nor its charge the stable one. The cell has one defect for about 100 O, and a uniform background cancels any charge. Its O are matched to the perfect film's by the least movement, which also names any vacant site, and a distance from the defect is from the nearest of that site and its H. r²SCAN and LAK are meta-GGAs, and HSE06 is a screened hybrid. A shift is a core electron's binding energy, as XPS sees it, less its element's mean in the perfect cell. An initial-state shift has no hole, and is that of the depth of r²SCAN's 1s level, for the metals too. A shift with the hole comes from the cost in total energy of taking an electron from one atom's O 1s, In 3d, Ga 2p or Zn 2p shell and out of the cell, while the valence electrons relax, without spin, and the atoms and the other core electrons are held. That cost less the 1s level's depth is set against its mean over eight O, or two atoms of that metal, drawn at random from the perfect cell, and the difference is added to the initial-state shift. A defect's cell is aligned with the perfect one on the levels of the half of the atoms that lie furthest from the defect. The atoms described are any hydroxyl's O, the nearest metal to any H on metal and, where electrons are trapped, the nearby metal or pair of metals whose spheres gain most s electrons in r²SCAN. Beside an H, those must also match the metals that hold the electrons in our DFT code. If that leaves no O or no metal, the most changed one is added, which is that within 4 Å whose 1s level the defect moves most, up or down. In, Ga and Zn count as bonded to O within 2.65, 2.35 and 2.5 Å, and to H within 2.45, 2.2 and 2.25, and H to O within 1.3. An initial-state shift can have the wrong sign beside a defect: in our first 450 or so defects, r²SCAN's hole added 0.4 to 1.0 eV at a hydroxyl, and took 0.3 to 1.0 eV from a metal with trapped electrons, 0.2 ± 0.1 from a hydride's metal and 0.1 ± 0.2 from an O beside a vacancy. Beside a charged defect that was alone, with no free carriers, the shifts would be roughly 0.2 eV higher for each positive charge and lower for each negative one, which can be 100% of them, and that isn't added. The few drawn atoms leave the zero of the shifts with a hole unsure by about 0.04 eV, or 8% of a shift of 0.5 eV. In five defects' cells, a cutoff of 600 eV or four k-points moved r²SCAN's shifts by at most 0.01 eV, or 2% of their mean size. Between gases, such shifts were within about 5% of those of PySCF with all electrons, though each metal had only two or three gases. No larger cell was tried, and no second code has repeated a film. Against hydroxyls' measured O 1s shifts in eight crystalline hydroxides and oxyhydroxides, r²SCAN's were 14% (0.16 eV) off on average, mostly too small, which passes our bar of 25%. LAK's and HSE06's were 12% off. In amorphous InGaZnO₄, ZnGa₂O₄ and ZnAl₂O₄, seven separations of O 1s from a metal's line, less the same in that metal's own oxide, were 92% (0.23 eV) off in r²SCAN, which misses that bar, though the sources themselves scatter by 0.1 to 0.3 eV. The shifts of metal–metal bonds in GaSe and InSe had the right sign and were 33% too small, but are too few for a test. No shift at a vacancy or a hydride was checked."], "members": [{"member": "cell 1, site 102, Ga 57 (3 O and 1 H)", "r²SCAN": -0.26, "LAK": -0.3, "HSE06": -0.26}, {"member": "cell 1, site 102, Ga 61 (4 O and 1 H)", "r²SCAN": -0.17, "LAK": -0.15, "HSE06": -0.17}, {"member": "cell 2, site 76, Ga 56 (3 O and 1 H)", "r²SCAN": 0.03, "LAK": 0.04, "HSE06": 0.03}, {"member": "cell 2, site 76, Ga 64 (3 O and 1 H)", "r²SCAN": -0.73, "LAK": -0.73, "HSE06": -0.78}, {"member": "cell 3, site 142, Ga 56 (4 O and 1 H)", "r²SCAN": 0.03, "LAK": 0.05, "HSE06": -0.02}, {"member": "cell 3, site 142, Ga 70 (3 O and 1 H)", "r²SCAN": 0.17, "LAK": 0.15, "HSE06": 0.15}, {"member": "cell 7, site 149, Ga 62 (3 O and 1 H)", "r²SCAN": -0.34, "LAK": -0.37, "HSE06": -0.37}, {"member": "cell 7, site 149, Ga 67 (3 O and 1 H)", "r²SCAN": -0.13, "LAK": -0.13, "HSE06": -0.16}, {"member": "cell 8, site 91, Ga 62 (4 O and 1 H)", "r²SCAN": 0.04, "LAK": 0.05, "HSE06": 0.05}], "agreement": {"margin": 0.05, "all methods": {"on_each_member's_sign": {"agree": 6, "disagree": 0, "too_close_to_tell": 3}, "on_each_pair's_order": {"agree": 32, "disagree": 0, "too_close_to_tell": 4}}, "LAK against r²SCAN": {"on_each_member's_sign": {"agree": 6, "disagree": 0, "too_close_to_tell": 3}, "on_each_pair's_order": {"agree": 32, "disagree": 0, "too_close_to_tell": 4}, "mean_difference": -0.00333, "mean_absolute_difference_as_percent_of_the_mean_size": 7.9, "mean_absolute_difference_in_changes_between_members_as_percent_of_their_mean_size": 8.3}, "HSE06 against r²SCAN": {"on_each_member's_sign": {"agree": 6, "disagree": 0, "too_close_to_tell": 3}, "on_each_pair's_order": {"agree": 32, "disagree": 0, "too_close_to_tell": 4}, "mean_difference": -0.0189, "mean_absolute_difference_as_percent_of_the_mean_size": 10.0, "mean_absolute_difference_in_changes_between_members_as_percent_of_their_mean_size": 8.7}}}, {"quantity": "the Ga 2p shift of the nearest metal to an H on metal at charge +2, with the hole, in eV", "methods_and_checks": ["Plane-wave PAW DFT in VASP 6.6.1, with the potentials In_d, Ga_d_GW, Zn, O and H, at 450 eV, in a periodic amorphous cell of about 72 metal atoms, made self-consistent at the one k-point (¼, ¼, ¼). Each run begins with a rough one in PBEsol, which in a charged cell gives a BRMIX warning, as it starts from neutral atoms. Every run is a single point at a structure that r²SCAN relaxed in our DFT code, in a cell that a learned potential had quenched. A defect's structure is a minimum from a search about one site. It needn't be the lowest there, nor its charge the stable one. The cell has one defect for about 100 O, and a uniform background cancels any charge. Its O are matched to the perfect film's by the least movement, which also names any vacant site, and a distance from the defect is from the nearest of that site and its H. r²SCAN and LAK are meta-GGAs, and HSE06 is a screened hybrid. A shift is a core electron's binding energy, as XPS sees it, less its element's mean in the perfect cell. An initial-state shift has no hole, and is that of the depth of r²SCAN's 1s level, for the metals too. A shift with the hole comes from the cost in total energy of taking an electron from one atom's O 1s, In 3d, Ga 2p or Zn 2p shell and out of the cell, while the valence electrons relax, without spin, and the atoms and the other core electrons are held. That cost less the 1s level's depth is set against its mean over eight O, or two atoms of that metal, drawn at random from the perfect cell, and the difference is added to the initial-state shift. A defect's cell is aligned with the perfect one on the levels of the half of the atoms that lie furthest from the defect. The atoms described are any hydroxyl's O, the nearest metal to any H on metal and, where electrons are trapped, the nearby metal or pair of metals whose spheres gain most s electrons in r²SCAN. Beside an H, those must also match the metals that hold the electrons in our DFT code. If that leaves no O or no metal, the most changed one is added, which is that within 4 Å whose 1s level the defect moves most, up or down. In, Ga and Zn count as bonded to O within 2.65, 2.35 and 2.5 Å, and to H within 2.45, 2.2 and 2.25, and H to O within 1.3. An initial-state shift can have the wrong sign beside a defect: in our first 450 or so defects, r²SCAN's hole added 0.4 to 1.0 eV at a hydroxyl, and took 0.3 to 1.0 eV from a metal with trapped electrons, 0.2 ± 0.1 from a hydride's metal and 0.1 ± 0.2 from an O beside a vacancy. Beside a charged defect that was alone, with no free carriers, the shifts would be roughly 0.2 eV higher for each positive charge and lower for each negative one, which can be 100% of them, and that isn't added. The few drawn atoms leave the zero of the shifts with a hole unsure by about 0.04 eV, or 8% of a shift of 0.5 eV. In five defects' cells, a cutoff of 600 eV or four k-points moved r²SCAN's shifts by at most 0.01 eV, or 2% of their mean size. Between gases, such shifts were within about 5% of those of PySCF with all electrons, though each metal had only two or three gases. No larger cell was tried, and no second code has repeated a film. Against hydroxyls' measured O 1s shifts in eight crystalline hydroxides and oxyhydroxides, r²SCAN's were 14% (0.16 eV) off on average, mostly too small, which passes our bar of 25%. LAK's and HSE06's were 12% off. In amorphous InGaZnO₄, ZnGa₂O₄ and ZnAl₂O₄, seven separations of O 1s from a metal's line, less the same in that metal's own oxide, were 92% (0.23 eV) off in r²SCAN, which misses that bar, though the sources themselves scatter by 0.1 to 0.3 eV. The shifts of metal–metal bonds in GaSe and InSe had the right sign and were 33% too small, but are too few for a test. No shift at a vacancy or a hydride was checked."], "members": [{"member": "cell 1, site 102, Ga 57 (3 O and 1 H)", "r²SCAN": 0.52, "LAK": 0.53, "HSE06": 0.54}, {"member": "cell 2, site 76, Ga 56 (3 O and 1 H)", "r²SCAN": 0.0, "LAK": 0.01, "HSE06": 0.01}, {"member": "cell 3, site 142, Ga 70 (3 O and 1 H)", "note": "Its form leaves a lasting rearrangement of the film.", "r²SCAN": 0.24, "LAK": 0.22, "HSE06": 0.21}, {"member": "cell 7, site 149, Ga 67 (3 O and 1 H)", "r²SCAN": -0.18, "LAK": -0.18, "HSE06": -0.21}, {"member": "cell 8, site 91, Ga 62 (4 O and 1 H)", "r²SCAN": 0.28, "LAK": 0.3, "HSE06": 0.3}], "agreement": {"margin": 0.05, "all methods": {"on_each_member's_sign": {"agree": 4, "disagree": 0, "too_close_to_tell": 1}, "on_each_pair's_order": {"agree": 9, "disagree": 0, "too_close_to_tell": 1}}, "LAK against r²SCAN": {"on_each_member's_sign": {"agree": 4, "disagree": 0, "too_close_to_tell": 1}, "on_each_pair's_order": {"agree": 9, "disagree": 0, "too_close_to_tell": 1}, "mean_difference": 0.004, "mean_absolute_difference_as_percent_of_the_mean_size": 4.9, "mean_absolute_difference_in_changes_between_members_as_percent_of_their_mean_size": 5.4}, "HSE06 against r²SCAN": {"on_each_member's_sign": {"agree": 4, "disagree": 0, "too_close_to_tell": 1}, "on_each_pair's_order": {"agree": 9, "disagree": 0, "too_close_to_tell": 1}, "mean_difference": -0.002, "mean_absolute_difference_as_percent_of_the_mean_size": 9.0, "mean_absolute_difference_in_changes_between_members_as_percent_of_their_mean_size": 8.9}}}, {"quantity": "the O 1s shift of a hydroxyl's O at charge +2, with the hole, in eV", "methods_and_checks": ["Plane-wave PAW DFT in VASP 6.6.1, with the potentials In_d, Ga_d_GW, Zn, O and H, at 450 eV, in a periodic amorphous cell of about 72 metal atoms, made self-consistent at the one k-point (¼, ¼, ¼). Each run begins with a rough one in PBEsol, which in a charged cell gives a BRMIX warning, as it starts from neutral atoms. Every run is a single point at a structure that r²SCAN relaxed in our DFT code, in a cell that a learned potential had quenched. A defect's structure is a minimum from a search about one site. It needn't be the lowest there, nor its charge the stable one. The cell has one defect for about 100 O, and a uniform background cancels any charge. Its O are matched to the perfect film's by the least movement, which also names any vacant site, and a distance from the defect is from the nearest of that site and its H. r²SCAN and LAK are meta-GGAs, and HSE06 is a screened hybrid. A shift is a core electron's binding energy, as XPS sees it, less its element's mean in the perfect cell. An initial-state shift has no hole, and is that of the depth of r²SCAN's 1s level, for the metals too. A shift with the hole comes from the cost in total energy of taking an electron from one atom's O 1s, In 3d, Ga 2p or Zn 2p shell and out of the cell, while the valence electrons relax, without spin, and the atoms and the other core electrons are held. That cost less the 1s level's depth is set against its mean over eight O, or two atoms of that metal, drawn at random from the perfect cell, and the difference is added to the initial-state shift. A defect's cell is aligned with the perfect one on the levels of the half of the atoms that lie furthest from the defect. The atoms described are any hydroxyl's O, the nearest metal to any H on metal and, where electrons are trapped, the nearby metal or pair of metals whose spheres gain most s electrons in r²SCAN. Beside an H, those must also match the metals that hold the electrons in our DFT code. If that leaves no O or no metal, the most changed one is added, which is that within 4 Å whose 1s level the defect moves most, up or down. In, Ga and Zn count as bonded to O within 2.65, 2.35 and 2.5 Å, and to H within 2.45, 2.2 and 2.25, and H to O within 1.3. An initial-state shift can have the wrong sign beside a defect: in our first 450 or so defects, r²SCAN's hole added 0.4 to 1.0 eV at a hydroxyl, and took 0.3 to 1.0 eV from a metal with trapped electrons, 0.2 ± 0.1 from a hydride's metal and 0.1 ± 0.2 from an O beside a vacancy. Beside a charged defect that was alone, with no free carriers, the shifts would be roughly 0.2 eV higher for each positive charge and lower for each negative one, which can be 100% of them, and that isn't added. The few drawn atoms leave the zero of the shifts with a hole unsure by about 0.04 eV, or 8% of a shift of 0.5 eV. In five defects' cells, a cutoff of 600 eV or four k-points moved r²SCAN's shifts by at most 0.01 eV, or 2% of their mean size. Between gases, such shifts were within about 5% of those of PySCF with all electrons, though each metal had only two or three gases. No larger cell was tried, and no second code has repeated a film. Against hydroxyls' measured O 1s shifts in eight crystalline hydroxides and oxyhydroxides, r²SCAN's were 14% (0.16 eV) off on average, mostly too small, which passes our bar of 25%. LAK's and HSE06's were 12% off. In amorphous InGaZnO₄, ZnGa₂O₄ and ZnAl₂O₄, seven separations of O 1s from a metal's line, less the same in that metal's own oxide, were 92% (0.23 eV) off in r²SCAN, which misses that bar, though the sources themselves scatter by 0.1 to 0.3 eV. The shifts of metal–metal bonds in GaSe and InSe had the right sign and were 33% too small, but are too few for a test. No shift at a vacancy or a hydride was checked."], "members": [{"member": "cell 1, site 102, O 111 (In2Ga)", "r²SCAN": 2.41, "LAK": 2.56, "HSE06": 2.42}, {"member": "cell 2, site 76, O 133 (In3)", "r²SCAN": 1.34, "LAK": 1.45, "HSE06": 1.35}, {"member": "cell 3, site 142, O 139 (InGa)", "note": "Its form leaves a lasting rearrangement of the film.", "r²SCAN": 1.7, "LAK": 1.85, "HSE06": 1.71}, {"member": "cell 4, site 170, O 151 (In2Ga)", "r²SCAN": 1.48, "LAK": 1.61, "HSE06": 1.49}, {"member": "cell 5, site 89, O 153 (In3)", "r²SCAN": 1.14, "LAK": 1.26, "HSE06": 1.14}, {"member": "cell 6, site 172, O 82 (In3)", "r²SCAN": 2.21, "LAK": 2.34, "HSE06": 2.23}, {"member": "cell 7, site 149, O 128 (In2Ga)", "r²SCAN": 1.93, "LAK": 2.09, "HSE06": 1.96}, {"member": "cell 8, site 91, O 134 (In2Ga)", "r²SCAN": 1.31, "LAK": 1.43, "HSE06": 1.3}], "agreement": {"margin": 0.05, "all methods": {"on_each_member's_sign": {"agree": 8, "disagree": 0}, "on_each_pair's_order": {"agree": 27, "disagree": 0, "too_close_to_tell": 1}}, "LAK against r²SCAN": {"on_each_member's_sign": {"agree": 8, "disagree": 0}, "on_each_pair's_order": {"agree": 27, "disagree": 0, "too_close_to_tell": 1}, "mean_difference": 0.134, "mean_absolute_difference_as_percent_of_the_mean_size": 7.9, "mean_absolute_difference_in_changes_between_members_as_percent_of_their_mean_size": 3.8}, "HSE06 against r²SCAN": {"on_each_member's_sign": {"agree": 8, "disagree": 0}, "on_each_pair's_order": {"agree": 27, "disagree": 0, "too_close_to_tell": 1}, "mean_difference": 0.01, "mean_absolute_difference_as_percent_of_the_mean_size": 0.7, "mean_absolute_difference_in_changes_between_members_as_percent_of_their_mean_size": 2.5}}}, {"quantity": "the O 1s shift of the most changed O within 4 Å at charge 0, with the hole, in eV", "methods_and_checks": ["Plane-wave PAW DFT in VASP 6.6.1, with the potentials In_d, Ga_d_GW, Zn, O and H, at 450 eV, in a periodic amorphous cell of about 72 metal atoms, made self-consistent at the one k-point (¼, ¼, ¼). Each run begins with a rough one in PBEsol, which in a charged cell gives a BRMIX warning, as it starts from neutral atoms. Every run is a single point at a structure that r²SCAN relaxed in our DFT code, in a cell that a learned potential had quenched. A defect's structure is a minimum from a search about one site. It needn't be the lowest there, nor its charge the stable one. The cell has one defect for about 100 O, and a uniform background cancels any charge. Its O are matched to the perfect film's by the least movement, which also names any vacant site, and a distance from the defect is from the nearest of that site and its H. r²SCAN and LAK are meta-GGAs, and HSE06 is a screened hybrid. A shift is a core electron's binding energy, as XPS sees it, less its element's mean in the perfect cell. An initial-state shift has no hole, and is that of the depth of r²SCAN's 1s level, for the metals too. A shift with the hole comes from the cost in total energy of taking an electron from one atom's O 1s, In 3d, Ga 2p or Zn 2p shell and out of the cell, while the valence electrons relax, without spin, and the atoms and the other core electrons are held. That cost less the 1s level's depth is set against its mean over eight O, or two atoms of that metal, drawn at random from the perfect cell, and the difference is added to the initial-state shift. A defect's cell is aligned with the perfect one on the levels of the half of the atoms that lie furthest from the defect. The atoms described are any hydroxyl's O, the nearest metal to any H on metal and, where electrons are trapped, the nearby metal or pair of metals whose spheres gain most s electrons in r²SCAN. Beside an H, those must also match the metals that hold the electrons in our DFT code. If that leaves no O or no metal, the most changed one is added, which is that within 4 Å whose 1s level the defect moves most, up or down. In, Ga and Zn count as bonded to O within 2.65, 2.35 and 2.5 Å, and to H within 2.45, 2.2 and 2.25, and H to O within 1.3. An initial-state shift can have the wrong sign beside a defect: in our first 450 or so defects, r²SCAN's hole added 0.4 to 1.0 eV at a hydroxyl, and took 0.3 to 1.0 eV from a metal with trapped electrons, 0.2 ± 0.1 from a hydride's metal and 0.1 ± 0.2 from an O beside a vacancy. Beside a charged defect that was alone, with no free carriers, the shifts would be roughly 0.2 eV higher for each positive charge and lower for each negative one, which can be 100% of them, and that isn't added. The few drawn atoms leave the zero of the shifts with a hole unsure by about 0.04 eV, or 8% of a shift of 0.5 eV. In five defects' cells, a cutoff of 600 eV or four k-points moved r²SCAN's shifts by at most 0.01 eV, or 2% of their mean size. Between gases, such shifts were within about 5% of those of PySCF with all electrons, though each metal had only two or three gases. No larger cell was tried, and no second code has repeated a film. Against hydroxyls' measured O 1s shifts in eight crystalline hydroxides and oxyhydroxides, r²SCAN's were 14% (0.16 eV) off on average, mostly too small, which passes our bar of 25%. LAK's and HSE06's were 12% off. In amorphous InGaZnO₄, ZnGa₂O₄ and ZnAl₂O₄, seven separations of O 1s from a metal's line, less the same in that metal's own oxide, were 92% (0.23 eV) off in r²SCAN, which misses that bar, though the sources themselves scatter by 0.1 to 0.3 eV. The shifts of metal–metal bonds in GaSe and InSe had the right sign and were 33% too small, but are too few for a test. No shift at a vacancy or a hydride was checked."], "members": [{"member": "cell 1, site 102, O 92 (In3Ga)", "r²SCAN": 0.23, "LAK": 0.25, "HSE06": 0.22}, {"member": "cell 2, site 76, O 162 (In2Ga)", "r²SCAN": -0.2, "LAK": -0.22, "HSE06": -0.21}, {"member": "cell 3, site 142, O 178 (In3Ga)", "r²SCAN": -0.12, "LAK": -0.14, "HSE06": -0.13}, {"member": "cell 4, site 170, O 170 (In4)", "r²SCAN": -0.43, "LAK": -0.48, "HSE06": -0.44}, {"member": "cell 5, site 89, O 168 (In4)", "r²SCAN": -0.1, "LAK": -0.08, "HSE06": -0.11}, {"member": "cell 6, site 172, O 118 (In3Ga)", "r²SCAN": -0.13, "LAK": -0.17, "HSE06": -0.14}, {"member": "cell 7, site 149, O 140 (In2Ga)", "r²SCAN": -0.57, "LAK": -0.55, "HSE06": -0.6}, {"member": "cell 8, site 91, O 139 (In3)", "r²SCAN": -0.58, "LAK": -0.58, "HSE06": -0.61}], "agreement": {"margin": 0.05, "all methods": {"on_each_member's_sign": {"agree": 8, "disagree": 0}, "on_each_pair's_order": {"agree": 23, "disagree": 0, "too_close_to_tell": 5}}, "LAK against r²SCAN": {"on_each_member's_sign": {"agree": 8, "disagree": 0}, "on_each_pair's_order": {"agree": 23, "disagree": 0, "too_close_to_tell": 5}, "mean_difference": -0.00875, "mean_absolute_difference_as_percent_of_the_mean_size": 8.1, "mean_absolute_difference_in_changes_between_members_as_percent_of_their_mean_size": 10.3}, "HSE06 against r²SCAN": {"on_each_member's_sign": {"agree": 8, "disagree": 0}, "on_each_pair's_order": {"agree": 24, "disagree": 0, "too_close_to_tell": 4}, "mean_difference": -0.015, "mean_absolute_difference_as_percent_of_the_mean_size": 5.1, "mean_absolute_difference_in_changes_between_members_as_percent_of_their_mean_size": 2.7}}}, {"quantity": "the In 3d shift of the nearest metal to an H on metal at charge +2, with the hole, in eV", "methods_and_checks": ["Plane-wave PAW DFT in VASP 6.6.1, with the potentials In_d, Ga_d_GW, Zn, O and H, at 450 eV, in a periodic amorphous cell of about 72 metal atoms, made self-consistent at the one k-point (¼, ¼, ¼). Each run begins with a rough one in PBEsol, which in a charged cell gives a BRMIX warning, as it starts from neutral atoms. Every run is a single point at a structure that r²SCAN relaxed in our DFT code, in a cell that a learned potential had quenched. A defect's structure is a minimum from a search about one site. It needn't be the lowest there, nor its charge the stable one. The cell has one defect for about 100 O, and a uniform background cancels any charge. Its O are matched to the perfect film's by the least movement, which also names any vacant site, and a distance from the defect is from the nearest of that site and its H. r²SCAN and LAK are meta-GGAs, and HSE06 is a screened hybrid. A shift is a core electron's binding energy, as XPS sees it, less its element's mean in the perfect cell. An initial-state shift has no hole, and is that of the depth of r²SCAN's 1s level, for the metals too. A shift with the hole comes from the cost in total energy of taking an electron from one atom's O 1s, In 3d, Ga 2p or Zn 2p shell and out of the cell, while the valence electrons relax, without spin, and the atoms and the other core electrons are held. That cost less the 1s level's depth is set against its mean over eight O, or two atoms of that metal, drawn at random from the perfect cell, and the difference is added to the initial-state shift. A defect's cell is aligned with the perfect one on the levels of the half of the atoms that lie furthest from the defect. The atoms described are any hydroxyl's O, the nearest metal to any H on metal and, where electrons are trapped, the nearby metal or pair of metals whose spheres gain most s electrons in r²SCAN. Beside an H, those must also match the metals that hold the electrons in our DFT code. If that leaves no O or no metal, the most changed one is added, which is that within 4 Å whose 1s level the defect moves most, up or down. In, Ga and Zn count as bonded to O within 2.65, 2.35 and 2.5 Å, and to H within 2.45, 2.2 and 2.25, and H to O within 1.3. An initial-state shift can have the wrong sign beside a defect: in our first 450 or so defects, r²SCAN's hole added 0.4 to 1.0 eV at a hydroxyl, and took 0.3 to 1.0 eV from a metal with trapped electrons, 0.2 ± 0.1 from a hydride's metal and 0.1 ± 0.2 from an O beside a vacancy. Beside a charged defect that was alone, with no free carriers, the shifts would be roughly 0.2 eV higher for each positive charge and lower for each negative one, which can be 100% of them, and that isn't added. The few drawn atoms leave the zero of the shifts with a hole unsure by about 0.04 eV, or 8% of a shift of 0.5 eV. In five defects' cells, a cutoff of 600 eV or four k-points moved r²SCAN's shifts by at most 0.01 eV, or 2% of their mean size. Between gases, such shifts were within about 5% of those of PySCF with all electrons, though each metal had only two or three gases. No larger cell was tried, and no second code has repeated a film. Against hydroxyls' measured O 1s shifts in eight crystalline hydroxides and oxyhydroxides, r²SCAN's were 14% (0.16 eV) off on average, mostly too small, which passes our bar of 25%. LAK's and HSE06's were 12% off. In amorphous InGaZnO₄, ZnGa₂O₄ and ZnAl₂O₄, seven separations of O 1s from a metal's line, less the same in that metal's own oxide, were 92% (0.23 eV) off in r²SCAN, which misses that bar, though the sources themselves scatter by 0.1 to 0.3 eV. The shifts of metal–metal bonds in GaSe and InSe had the right sign and were 33% too small, but are too few for a test. No shift at a vacancy or a hydride was checked."], "members": [{"member": "cell 4, site 170, In 12 (5 O and 1 H)", "r²SCAN": 0.47, "LAK": 0.5, "HSE06": 0.49}, {"member": "cell 5, site 89, In 10 (4 O and 1 H)", "r²SCAN": 0.58, "LAK": 0.58, "HSE06": 0.62}, {"member": "cell 6, site 172, In 11 (5 O and 1 H)", "r²SCAN": 0.02, "LAK": 0.02, "HSE06": -0.01}], "agreement": {"margin": 0.05, "all methods": {"on_each_member's_sign": {"agree": 2, "disagree": 0, "too_close_to_tell": 1}, "on_each_pair's_order": {"agree": 3, "disagree": 0}}, "LAK against r²SCAN": {"on_each_member's_sign": {"agree": 2, "disagree": 0, "too_close_to_tell": 1}, "on_each_pair's_order": {"agree": 3, "disagree": 0}, "mean_difference": 0.01, "mean_absolute_difference_as_percent_of_the_mean_size": 2.8, "mean_absolute_difference_in_changes_between_members_as_percent_of_their_mean_size": 5.4}, "HSE06 against r²SCAN": {"on_each_member's_sign": {"agree": 2, "disagree": 0, "too_close_to_tell": 1}, "on_each_pair's_order": {"agree": 3, "disagree": 0}, "mean_difference": 0.01, "mean_absolute_difference_as_percent_of_the_mean_size": 8.4, "mean_absolute_difference_in_changes_between_members_as_percent_of_their_mean_size": 12.5}}}, {"quantity": "the In 3d shift of the nearest metal to an H on metal at charge 0, with the hole, in eV", "methods_and_checks": ["Plane-wave PAW DFT in VASP 6.6.1, with the potentials In_d, Ga_d_GW, Zn, O and H, at 450 eV, in a periodic amorphous cell of about 72 metal atoms, made self-consistent at the one k-point (¼, ¼, ¼). Each run begins with a rough one in PBEsol, which in a charged cell gives a BRMIX warning, as it starts from neutral atoms. Every run is a single point at a structure that r²SCAN relaxed in our DFT code, in a cell that a learned potential had quenched. A defect's structure is a minimum from a search about one site. It needn't be the lowest there, nor its charge the stable one. The cell has one defect for about 100 O, and a uniform background cancels any charge. Its O are matched to the perfect film's by the least movement, which also names any vacant site, and a distance from the defect is from the nearest of that site and its H. r²SCAN and LAK are meta-GGAs, and HSE06 is a screened hybrid. A shift is a core electron's binding energy, as XPS sees it, less its element's mean in the perfect cell. An initial-state shift has no hole, and is that of the depth of r²SCAN's 1s level, for the metals too. A shift with the hole comes from the cost in total energy of taking an electron from one atom's O 1s, In 3d, Ga 2p or Zn 2p shell and out of the cell, while the valence electrons relax, without spin, and the atoms and the other core electrons are held. That cost less the 1s level's depth is set against its mean over eight O, or two atoms of that metal, drawn at random from the perfect cell, and the difference is added to the initial-state shift. A defect's cell is aligned with the perfect one on the levels of the half of the atoms that lie furthest from the defect. The atoms described are any hydroxyl's O, the nearest metal to any H on metal and, where electrons are trapped, the nearby metal or pair of metals whose spheres gain most s electrons in r²SCAN. Beside an H, those must also match the metals that hold the electrons in our DFT code. If that leaves no O or no metal, the most changed one is added, which is that within 4 Å whose 1s level the defect moves most, up or down. In, Ga and Zn count as bonded to O within 2.65, 2.35 and 2.5 Å, and to H within 2.45, 2.2 and 2.25, and H to O within 1.3. An initial-state shift can have the wrong sign beside a defect: in our first 450 or so defects, r²SCAN's hole added 0.4 to 1.0 eV at a hydroxyl, and took 0.3 to 1.0 eV from a metal with trapped electrons, 0.2 ± 0.1 from a hydride's metal and 0.1 ± 0.2 from an O beside a vacancy. Beside a charged defect that was alone, with no free carriers, the shifts would be roughly 0.2 eV higher for each positive charge and lower for each negative one, which can be 100% of them, and that isn't added. The few drawn atoms leave the zero of the shifts with a hole unsure by about 0.04 eV, or 8% of a shift of 0.5 eV. In five defects' cells, a cutoff of 600 eV or four k-points moved r²SCAN's shifts by at most 0.01 eV, or 2% of their mean size. Between gases, such shifts were within about 5% of those of PySCF with all electrons, though each metal had only two or three gases. No larger cell was tried, and no second code has repeated a film. Against hydroxyls' measured O 1s shifts in eight crystalline hydroxides and oxyhydroxides, r²SCAN's were 14% (0.16 eV) off on average, mostly too small, which passes our bar of 25%. LAK's and HSE06's were 12% off. In amorphous InGaZnO₄, ZnGa₂O₄ and ZnAl₂O₄, seven separations of O 1s from a metal's line, less the same in that metal's own oxide, were 92% (0.23 eV) off in r²SCAN, which misses that bar, though the sources themselves scatter by 0.1 to 0.3 eV. The shifts of metal–metal bonds in GaSe and InSe had the right sign and were 33% too small, but are too few for a test. No shift at a vacancy or a hydride was checked."], "members": [{"member": "cell 4, site 170, In 23 (6 O and 1 H)", "r²SCAN": 0.17, "LAK": 0.2, "HSE06": 0.16}, {"member": "cell 4, site 170, In 42 (5 O and 1 H)", "r²SCAN": -0.37, "LAK": -0.39, "HSE06": -0.39}, {"member": "cell 5, site 89, In 10 (4 O and 1 H)", "r²SCAN": 0.09, "LAK": 0.06, "HSE06": 0.1}, {"member": "cell 5, site 89, In 6 (5 O and 1 H)", "r²SCAN": 0.08, "LAK": 0.08, "HSE06": 0.07}, {"member": "cell 6, site 172, In 13 (5 O and 1 H)", "r²SCAN": -0.34, "LAK": -0.36, "HSE06": -0.35}, {"member": "cell 6, site 172, In 26 (6 O and 1 H)", "r²SCAN": -0.02, "LAK": 0.01, "HSE06": -0.05}, {"member": "cell 8, site 91, In 29 (5 O and 1 H)", "r²SCAN": -0.35, "LAK": -0.36, "HSE06": -0.38}], "agreement": {"margin": 0.05, "all methods": {"on_each_member's_sign": {"agree": 6, "disagree": 0, "too_close_to_tell": 1}, "on_each_pair's_order": {"agree": 16, "disagree": 0, "too_close_to_tell": 5}}, "LAK against r²SCAN": {"on_each_member's_sign": {"agree": 6, "disagree": 0, "too_close_to_tell": 1}, "on_each_pair's_order": {"agree": 16, "disagree": 0, "too_close_to_tell": 5}, "mean_difference": -0.00286, "mean_absolute_difference_as_percent_of_the_mean_size": 9.9, "mean_absolute_difference_in_changes_between_members_as_percent_of_their_mean_size": 10.3}, "HSE06 against r²SCAN": {"on_each_member's_sign": {"agree": 6, "disagree": 0, "too_close_to_tell": 1}, "on_each_pair's_order": {"agree": 17, "disagree": 0, "too_close_to_tell": 4}, "mean_difference": -0.0143, "mean_absolute_difference_as_percent_of_the_mean_size": 8.5, "mean_absolute_difference_in_changes_between_members_as_percent_of_their_mean_size": 5.8}}}]}